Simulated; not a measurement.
{"formula": "TiFe", "space_group": "Pm-3m", "property": "relaxed structure and ground state", "method": {"name": "r²SCAN+rVV10", "program": "dft", "in_general": "The crystal is relaxed with density functional theory in a plane-wave PAW code, using r²SCAN+rVV10, with spin. That is r²SCAN, a meta-GGA functional, with the nonlocal rVV10 term for dispersion forces. DFT starts from a learned potential's guess (PET-MAD or PET-OMat) where that lies near the starting structure, and from the starting structure too where the guess goes far. A few collinear magnetic orders are tried wherever a moment survives, and the relaxation keeps the starting symmetry unless such an order lowers it. All this is at 0 K, for perfectly ordered crystals, without zero-point energy, spin–orbit coupling or a Hubbard U.", "caveats": ["r²SCAN puts the magnetic metals Cr, Fe and Co too low in energy beside many of their compounds, so one that has been made can seem unstable, most of all where that element is among its competing phases. In our tests, the formation energies of CoSb, Co₂P, Zr₂Co, HfCo₂, FeGe, FeSi and Cr₃Si lay about 0.1 to 0.2 eV per atom above measured ones, but those of Pt's alloys with Cr or Fe (CrPt₃, FePt, FePt₃ and Fe₃Pt) lay about as far below."]}, "notes": ["r²SCAN puts the magnetic metals Cr, Fe and Co too low in energy beside many of their compounds, so one that has been made can seem unstable, most of all where that element is among its competing phases. In our tests, the formation energies of CoSb, Co₂P, Zr₂Co, HfCo₂, FeGe, FeSi and Cr₃Si lay about 0.1 to 0.2 eV per atom above measured ones, but those of Pt's alloys with Cr or Fe (CrPt₃, FePt, FePt₃ and Fe₃Pt) lay about as far below."], "values": {"volume_Å3_per_atom": 12.58, "density_g_per_cm3": 6.84, "formation_energy_eV_per_atom": -0.242, "cohesive_energy_eV_per_atom": 5.16, "band_gap_eV": 0.0, "magnetic_order": "none"}, "structure": {"cell": {"a": 2.93}, "sites": [["Ti", "1a", 0, 0, 0], ["Fe", "1b", 0.5, 0.5, 0.5]], "relaxed_in": "r²SCAN+rVV10", "starting_structure": "a measured one from the Crystallography Open Database", "before_relaxation": {"space_group": "Pm-3m", "cell": {"a": 2.976}, "sites": [["Ti", "1a", 0, 0, 0], ["Fe", "1b", 0.5, 0.5, 0.5]]}}, "measured": ["Measured at an unlisted temperature: a = 2.976 Å (Ray et al., Metallurgical Transactions 3, 627, 1972; COD 1522778). The relaxed volume is 4.6% smaller."], "notes_on_the_results": {"notes": ["Relaxed TiFe: space group Pm-3m, 2 atoms in the primitive cell, 12.58 Å³ per atom, 6.84 g/cm³", "Neighbours: Ti has 8 Fe at 2.54 Å and 6 Ti at 2.93 Å. Fe has 8 Ti at 2.54 Å and 6 Fe at 2.93 Å.", "Formation energy: −0.242 eV per atom, from ω-Ti (space group P6/mmm, lower in r²SCAN+rVV10 than its usual form) and ferromagnetic bcc Fe (space group Im-3m).", "Cohesive energy: 5.16 eV per atom, from free atoms. The elements' own are Ti 4.92, Fe 4.92. The calculated values leave out spin–orbit coupling.", "Magnetism: no moments. No lower state came from starting with parallel or opposed spins.", "Band gap (r²SCAN+rVV10): none, so it is a metal. Its electrons could fill whole bands, but these overlap the next by at least 1.36 eV. The density of states at the Fermi level, averaged over about 0.1 eV, is 0.19 per eV per atom."]}, "run_times": {"this_calculation": ["r²SCAN+rVV10 single point, 13 runs: from 3 s (2 atoms, 2,000 k-points, spin-polarised, light settings) to 51 s (4 atoms, 1,000 k-points, spin-polarised, light settings) on 4 vCPUs (Intel Xeon), summing to 4.3 min.", "r²SCAN+rVV10 relaxation, 4 runs: from 11 s (2 atoms, 8,788 k-points, 3 steps) to 50 s (4 atoms, 648 k-points, spin-polarised, 8 steps) on 4 vCPUs (Intel Xeon), summing to 2.4 min.", "r²SCAN+rVV10 single point with band energies (2 atoms, 13×13×13 k-mesh, bands at 288 k-points): 4 s on 4 vCPUs (Intel Xeon).", "Together these used 27 vCPU-minutes."]}}